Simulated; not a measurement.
{"formula": "ThSi2", "space_group": "P6/mmm", "property": "relaxed structure and ground state", "method": {"name": "vdW-DF-cx", "program": "VASP 6.6.1", "in_general": "The crystal is relaxed with density functional theory in VASP, a plane-wave PAW code, using vdW-DF-cx, a nonlocal van der Waals functional, with spin. DFT starts from a learned potential's guess (PET-MAD or PET-OMat) where that lies near the starting structure, and from the starting structure too where the guess goes far. A few collinear magnetic orders are tried wherever a moment survives, and the relaxation keeps the starting symmetry unless such an order lowers it. All this is at 0 K, for perfectly ordered crystals, without zero-point energy, spin–orbit coupling or a Hubbard U. VASP gives the energies, forces and stresses, and our own optimiser moves the atoms and the cell, with the stress corrected for the finite cutoff.", "caveats": ["Real samples usually lack some of their Si. This is the ideal structure, with none missing."]}, "notes": ["Thorium has no stable isotope, so this crystal is radioactive."], "values": {"volume_Å3_per_atom": 20.13, "density_g_per_cm3": 7.93, "formation_energy_eV_per_atom": -0.655, "band_gap_eV": 0.0, "magnetic_order": "none"}, "structure": {"cell": {"a": 4.109, "c": 4.129}, "sites": [["Th", "1a", 0, 0, 0], ["Si", "2d", "1/3", "2/3", 0.5]], "relaxed_in": "vdW-DF-cx", "starting_structure": "a measured one from the Crystallography Open Database", "before_relaxation": {"space_group": "P6/mmm", "cell": {"a": 4.136, "c": 4.126}, "sites": [["Th", "1a", 0, 0, 0], ["Si", "2d", "1/3", "2/3", 0.5]]}}, "measured": ["Measured at an unlisted temperature: a = 4.136 Å and c = 4.126 Å (Brown, Acta Crystallographica 14, 860, 1961; COD 2310354). The relaxed volume is 1.2% smaller."], "notes_on_the_results": {"notes": ["Relaxed ThSi₂: space group P6/mmm, 3 atoms in the primitive cell, 20.13 Å³ per atom, 7.93 g/cm³", "Neighbours: Th has 12 Si at 3.14 Å. Si has 3 Si at 2.37 Å and 6 Th at 3.14 Å.", "Formation energy: −0.655 eV per atom, from fcc Th (space group Fm-3m) and Si (space group Fd-3m).", "Magnetism: no moments. No lower state came from starting with parallel spins.", "Band gap (vdW-DF-cx): none, so it is a metal. The density of states at the Fermi level, averaged over about 0.1 eV, is 0.46 per eV per atom."]}, "run_times": {"this_calculation": ["VASP, vdW-DF-cx single point, 3 runs (3 atoms, light settings): from 15 s (5×5×5 k-mesh, spin-polarised) to 21 s (8×8×8 k-mesh, spin-polarised) on 16 vCPUs, summing to 56 s.", "The learned potential PET-OMat, finite-difference Hessian to precondition DFT's relaxation, 2 runs (3 atoms): 7 s each on 4 vCPUs (Intel Xeon).", "VASP, vdW-DF-cx relaxation, 2 runs (3 atoms): 78 s (392 k-points, 5 steps) and 2.2 min (13×13×13 k-mesh, 3 steps) on 16 vCPUs (AMD EPYC).", "VASP, vdW-DF-cx single point with band energies (3 atoms, 10×10×10 k-mesh, bands at 171 k-points): 28 s on 16 vCPUs (AMD EPYC).", "Together these used 79 vCPU-minutes."]}}